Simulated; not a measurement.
{"formula": "SrLaAgS3", "space_group": "P2_1/m", "property": "effective masses", "method": {"name": "r²SCAN+rVV10 without spin–orbit coupling or phonons, as the bare bands' conductivity masses, averaged over each edge's carriers at 300 K", "program": "The DFT code and BoltzTraP2 26.3.1", "known_error": "In our tests against HSE06 with spin–orbit coupling, r²SCAN's mean masses were 8% off for the electrons of 12 semiconductors and 13% off for the holes of nine, which were mostly too light."}, "notes": ["A carrier's mass is the harmonic mean over directions.", "The distance to the next band is the least at one k-point, among the states within 0.1 eV of the edge.", "Coordinates of k are in the reciprocal axes of the conventional cell.", "The remaining notes are on the crystal's structure and ground state.", "r²SCAN+rVV10 puts Cu's and Ag's filled d levels too high, so such a compound's gap is typically 0.6 to 1.1 eV too narrow, and can close."], "caution": "Some of these results are doubtful; see the notes after them.", "values": {"electron_mass_mₑ": 0.77, "electron_masses_by_direction_mₑ": {"at 2° from a": 0.51, "along b": 0.55, "at 2° from the normal to the ab plane": 6.5}, "electron_density_of_states_mass_mₑ": 1.3, "effective_density_of_conduction_states_at_300_K_per_cm3": 3.6e+19, "conduction_bottom_at": "zone-boundary point k = (0, 0, 0.5)", "distance_to_the_next_conduction_band_eV": 0.0, "hole_mass_mₑ": 0.96, "hole_masses_by_direction_mₑ": {"along b": 0.4, "at 2° from a": 2.1, "at 2° from the normal to the ab plane": 7.5}, "hole_density_of_states_mass_mₑ": 1.4, "effective_density_of_valence_states_at_300_K_per_cm3": 4.3e+19, "valence_top_at": "Γ", "distance_to_the_next_valence_band_eV": 0.23}, "structure": {"cell": {"a": 7.306, "b": 4.17, "c": 9.42, "beta": 96.38}, "sites": [["Ag", "2e", 0.0733, 0.25, 0.0972], ["Sr", "2e", 0.3201, 0.25, 0.8259], ["La", "2e", 0.7577, 0.25, 0.6014], ["S", "2e", -0.0375, 0.25, 0.341], ["S", "2e", 0.4981, 0.25, 0.346], ["S", "2e", 0.7297, 0.25, 0.941]], "relaxed_in": "r²SCAN+rVV10", "starting_structure": "a calculated one from the Open Quantum Materials Database"}, "ground_state": {"method": "r²SCAN+rVV10", "program": "dft", "energy_above_hull_meV_per_atom": 36, "magnetic_order": "none"}, "notes_on_the_results": {"notes": ["HSE06 puts the conduction bottom at Γ, so the electrons' masses may differ from these.", "The remaining notes are on the crystal's structure and ground state.", "The crystal's relaxation moved far from the starting structure."]}, "run_times": {"this_property": ["r²SCAN+rVV10 single point with band energies, 5 runs (12 atoms, 36 k-points): from 8 s (bands at 63 k-points) to 17 s (bands at 320 k-points) on 16 vCPUs (AMD EPYC), summing to 63 s.", "r²SCAN+rVV10 single point with band energies (12 atoms, 36 k-points, bands at 19 k-points): 14 s on 4 vCPUs (AMD EPYC).", "BoltzTraP2, band interpolation and Boltzmann transport (12 atoms, 4 bands, 500 irreducible k-points): 26 s on 4 vCPUs (AMD EPYC).", "Together these used 19 vCPU-minutes."]}}